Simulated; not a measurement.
{"film": "Ru", "face": "Ru(10-11)", "precursor": "Ru(acac)3", "co_reactants": ["B2H6"], "abbreviations": {"Hacac": "acetylacetone (enol), C5H8O2", "acac": "acetylacetonate, C5H7O2"}, "about": "A calculated cycle of thermal atomic layer deposition (ALD), in growth on one face of the film itself, so it says nothing of nucleation on another material. Its values are calculated, and use a measurement only where they say so. The precursor and the process may never have been tried, and volatility wasn't calculated. * marks an adsorbed species, (g) a gas and (s) a solid. Formulas show which atoms are joined, and no multiple bonds.", "caveat": "In rev-vdW-DF2's tests of this slab with Cl, CO and an adatom, a finer k-mesh than the energies' moved an energy of adsorption by up to 0.02 eV (1.0%), a wider cell (where the site was the same) by 0.008 eV (0.4%), and more held layers by 0.09 eV (4.8%), where the percentages are of those energies' mean size.", "series": ["Thermal ALD on Ru(10-11) with B2H6, in which the metal's precursor changes", "Thermal ALD on Ru(10-11) from Ru(acac)3, in which the co-reactant changes", "Thermal ALD from Ru(acac)3 and B2H6, in which the film or its face changes"], "conditions": "Ru(acac)3 at 10 Pa for 2 s, then B2H6 at 100 Pa for 10 s, each followed by 5 s in vacuum. Single BH3 units are in equilibrium with larger molecules, which are taken to land as such units with no barrier.", "method": {"slab": "The slab was cut from the crystal at rev-vdW-DF2's lattice (a = 2.711, c = 4.276 Å), and is 6.5 Å thick, with its lowest 50% of atoms held. In rev-vdW-DF2 its surface energy is 10% above that of the lowest face that was tried, (0001).", "dft": "Plane-wave PAW DFT in our DFT code. Each adsorbed fragment and each step was calculated alone on a slab about 11 to 14 Å wide. Learned potentials proposed poses and paths, and rev-vdW-DF2 gave the structures and the adsorbates' harmonic vibrations. r²SCAN+rVV10, optB88-vdW and RPBE are single points on those. optB88-vdW is close kin to rev-vdW-DF2, so their agreement shows little. RPBE has no dispersion, and can leave a molecule unbound on those structures, which acts as a false barrier to its landing, so its kinetics means little for bulky precursors.", "network": "The steps were listed by rule: the loss of each ligand, the scissions of small fragments, chosen transfers of H and of ligands, and the ways to volatile products. A step outside that list may be faster. A metal complex or silane that any of our cycles doses is taken only in the pose in which it lands, even where a step makes it on the face. Some have a form that is lower by 0.2 to about 2 eV, so such a step can be far too slow. A larger ligand breaks down only by the one or two routes that a rough search with the learned potential PET-MAD found easiest, and takes H in one order. That choice matters: for one Ru precursor, adding other cycles' carbon fragments cut the growth 7 to 600 times, and the precursor's own deposition thousands of times.", "rates": "Harmonic transition-state theory, on the adsorbates' own modes less a saddle's lowest, with those under 50 cm⁻¹ raised to that, and ideal gases with their full entropy. There's no tunnelling, and equivalent paths count once. Diffusion and a molecule's landing in its adsorbed state are assumed to have no barrier. An atom joins or leaves a solid, with no barrier, as a bare adatom. On a flat face a lone one usually lies well above the solid, so the last ligand may leave more easily at a real step or island. A metal atom can also do so with one of the face's O, as at a kink, and in a further run with one halogen. Either can give etching, which may or may not be real. Where DFT's layers of a compound film's own elements, or of Al or Zn, gather into islands, atoms also pass straight between those and the solids, which can speed etching as well as growth, though a step's values are a lone adatom's. Other atoms first have to leave theirs.", "simulation": "Our own mean-field rate equations, with 15 sites a nm² and nothing fitted to measurements, ran from the clean face for up to 100 cycles. Residues can go on building up for thousands, so even a growth that isn't marked as still changing may later fall, or stop. By-products never return, one with a metal, Si or B but no C or H leaves no faster than its vapour pressure in that functional allows (where it isn't also a reactant, and the calculated solids and 100 Pa of O2 can make it up; RPBE's is often many powers of ten above the others', and can give false etching), and the face keeps its structure. In a cycle, residues stay on top and block the face, and a solid that their chemical potentials favour is only noted. The precursor was also run by itself, on the steps that all its cycles on this face share, and once more with its metal's carbides, nitrides, oxides and phosphides free to grow and one atomic layer of the film within reach. Any carbon of its own can also become graphite, with no barrier, in a third such run, and in no other. In those three its own O, and its N except on a nitride, are crowded as its other fragments are. No other solid has a surface of its own, so the model can miss the growth of an oxide that ends a real window. The cycles ended sooner only where they repeated exactly, or were very slow to integrate. Any others are marked as still changing if their deposit varied by over 5% plus 0.005 atoms a nm² in the last 30, unless they swing. A swing's mean can depend on the time steps. Si or B that nothing takes up stays adsorbed, so its dose limits itself by assumption. Bare foreign adatoms that are under 1e-20 a site name no solid, unless the face also holds islands of them, or bare carbon chains.", "crowding": "A fragment's binding weakens as in DFT's layers of it, or of one with the same two or more atoms other than H, and steeply beyond the densest, which a small cell can make too sharp for a large ligand. Any other, and NH3, is raised by the layer's spreading pressure times its van der Waals footprint, and if it's volatile by at most its binding. Any attraction in DFT's layers is left out, unless single atoms gather into islands. A gas with a calculated vapour pressure counts as volatile above 1e-4 Pa, a sharp switch that can itself start or stop the growth. Only this cycle's own layers lend their curves, so another cycle on this face may crowd the same fragment differently. A molecule that may lie on top of the layer takes almost no room, so one that evaporates slowly can pile up past a layer. A metal complex's saddle is raised as its reactants are, and any other by the mean of its two sides. There are no hydrogen bonds between unlike species, so NH3 and H2O are hindered too much. In 5678 of our rev-vdW-DF2 calculations of a fragment or a saddle in a layer of another, made after this rule was chosen, the mean rise was 0.52 eV, and 0.80 eV by this rule, whose mean error was 0.50 eV (77% of the rises' mean size). 40% of those layers were of O, CO, Cl or F, and 75% on pure metals. A full layer can jam, since a step's products need their whole size in it, which can give a false lack of growth. Growth can be very sensitive to those sizes: making one residue 7% smaller cut one cycle's a hundredfold, and giving fragments that differ only in H their own sizes, in place of one, moved some onsets by over 200 K, in several functionals alike. The model also assumes that H crowds only H, that bare metal atoms crowd only each other, that a co-reactant's own O, N, halogen, Si, B, Al or Zn species crowd only each other (but for O beside a halide or oxide precursor), and that all the rest crowd each other. In DFT's layers those groups do crowd each other. The assumption stands in for a real layer's defects and for reactions on top of it, so the groups' amounts can add up to more than a real face holds. One further run has a single group. Where a layer was calculated in two cells, and its lone fragment binds more strongly in the wider one than in the narrower, that gain is left out, as is any smaller repulsion. B with one or two H or halogens and no layer of its own is assumed to be crowded as B is, since by its footprint a full layer of B could never leave."}, "checks_against_measurements": ["This model missed our pass mark against published processes (70% of each outcome right, and temperatures within 50 K, better than guessing their median and 75% in order). So did an earlier version, whose cases guided its changes. It ran at its own doses, on flat faces, and is fitted to no case, but wasn't built blind to any. Growth counted, self-limited or not, at any temperature that the paper tried, unless one foreign solid stayed favoured. The figures are rev-vdW-DF2's. Its new cases are too few for a pass. Of 6 processes that grew the metal, it grew it in 3, but all of those are just old cases with one more dose. In 6 that grew an oxide or a nitride, it grew no metal, but nothing else either. For 7 precursors, its temperatures of decomposition were a mean 219 K from the published ones (42% of the absolute temperature; +162 K with its sign), or 120 K (23%; +40 K) if their carbon can become graphite, against 85 K for guessing their median. Many of the published ones are only upper bounds, and one is disputed. On the old cases, which are no test of the changes, it grew the metal in 19 of the 24 that did (RPBE in 4, and rev-vdW-DF2 in 2 if every adsorbate crowds every other), and wrongly in 3 of the 11 that didn't. It was off by 78 K (16%; +58 K) in 18 lowest reported temperatures of growth, against 47 K for guessing, and by 267 K (50%; +255 K) in 8 of decomposition, or 126 K (24%; +37 K) with graphite, against 86 K. Temperatures outside 50 to 650 °C count as those ends, and without graphite 9 of the 15 precursors didn't decompose below 650 °C. Most of the processes that grew the metal burn the ligands of Ru, Rh or Ir, and none confirms the model's growth from a chloride, or of a silicide or an aluminide.", "The model also missed our pass mark on published processes for Co, Cu, Ni, Pt, W and four nitrides, with no silicide or aluminide among them. They were listed beforehand, but the model was then changed after runs on closely related cycles, and a few weren't calculated. In rev-vdW-DF2 it grew the metal in 13 of 15 that did (7 if every adsorbate crowds every other, and 4 in RPBE), though two of those were only a Cu precursor's own decomposition. The count stayed at 13 until more of nitrogen's steps were added, which made it 14, but that came after these results had been seen, so the gain is no test. It grew the metal in just 2 of 12 more that had been set aside as poorer tests. It grew a conducting nitride in 2 of 10 that did, and only from 450 °C. Of 28 that gave an oxide, another nitride or nothing, it wrongly grew the conductor in 11 (4 with that crowding), and nothing in 14. With O₂ or O₃ as the only co-reactant, all 12 processes of Co, Cu, Ni and W really gave oxides, but it gave the metal in 7. It was off by a mean 122 K (23% of the absolute temperature; +89 K with its sign) in 11 lowest reported temperatures of growth, most of all on the nitrides, against 79 K for guessing their median. In 11 temperatures of decomposition, many only bounds and none on Cu or Ni, it was off by 264 K (51%; +264 K), or 135 K (26%; +84 K) with graphite, against 66 K. Those figures count as 650 °C the 2 that didn't grow below that, and the 7 that didn't decompose (1 with graphite).", "Against the tabulated enthalpies of 26 whole reactions of 12 precursors (halides, carbonyls and RuO₄), for each molecule of precursor, the mean absolute error was 1.57 eV (47% of the mean size) in rev-vdW-DF2, 1.59 (47%) in r²SCAN+rVV10, 1.94 (57%) in optB88-vdW and 1.76 (52%) in RPBE. Every one was too far uphill in every method, so the methods' spread doesn't show this error. VASP repeated three of them in all but RPBE, and was a further 0.05 to 0.36 eV uphill (2% to 13% of the error). In rev-vdW-DF2, 93 differences between them of over 0.3 eV (5.1 on average) were 15% off, and 95% had the right sign. So rev-vdW-DF2 missed our pass mark (0.5 eV and 15%). For 3 that burn two precursors' ligands, the mean absolute error was 5.53 eV (8.9% of the mean size) in rev-vdW-DF2, 4.46 (7.1%) in r²SCAN+rVV10, 5.67 (9.1%) in optB88-vdW and 4.88 (7.8%) in RPBE. So rev-vdW-DF2 missed our pass mark (the same).", "Against 15 barriers of small molecules on Ru, Rh, Ir and NiAl, derived from measurements (three are those of functionals that match molecular beams, one of them RPBE), the mean absolute error was 0.41 eV (46% of the mean size) in rev-vdW-DF2, 0.50 (55%) in r²SCAN+rVV10, 0.35 (39%) in optB88-vdW and 0.16 (18%) in RPBE. On average rev-vdW-DF2 put the 7 from the gas 0.56 eV (77%) too low, the 5 splittings on the surface 0.29 eV (31%) too low and the 3 recombinations 0.28 eV (22%) too high. In rev-vdW-DF2, 29 differences between them of over 0.2 eV (0.87 on average) were 58% off, and 86% had the right sign. So rev-vdW-DF2 missed our pass mark (0.2 eV and 25%, with differences under 50% off and 85% right in sign). RPBE met it. Trends between faces are barely tested. No measured case had a halogen, a precursor or a large ligand, or was on Mo or a silicide.", "Against 9 binding energies of H, O and small molecules on Ru, Rh and Ir, derived from measurements, the mean absolute error was 0.33 eV (29% of the mean size) in rev-vdW-DF2, 0.49 (43%) in r²SCAN+rVV10, 0.33 (29%) in optB88-vdW and 0.29 (25%) in RPBE. In rev-vdW-DF2, all of them were too strong. RPBE's error is mostly that of NH₃ and two alkanes, which it binds too weakly or not at all. In rev-vdW-DF2, 7 differences between them of over 0.2 eV (0.61 on average) were 25% off, and 100% had the right sign. So rev-vdW-DF2 missed our pass mark (0.2 eV and 25%, with differences under 50% off and 85% right in sign). Trends between faces are barely tested. No measured case had a halogen, a precursor or a large ligand, or was on Mo or a compound."], "this_network": {"fragments": 70, "steps": {"with a saddle": 93, "with no saddle on their lowest proposed path": 3, "with an estimated top": 2}, "layers": 13}, "how_steps_are_given": "Each functional's list is the reaction energy and the barrier (electronic, in eV), and log10 of the rate constant per second at 200, 300 and 400 °C. All are for the bare face, and count from reactants that lie apart, so crowding changes them. A rate is the constant times each reactant's coverage, and a landing's is for one site at its dose's pressure. The bonds and the prefactor are rev-vdW-DF2's, and the prefactor goes with the electronic barrier at 300 °C. The lists of fastest steps rank only scissions, chosen transfers and desorption, and not additions or most other reverse steps, which may be faster.", "cycle": {"simulation": "rev-vdW-DF2's at 400 °C", "outcome": "no growth of Ru, with solid B favoured", "route": "A closed route for one unit of film, which doesn't run at any useful rate. It's pieced together from the commonest steps in any of that simulation's cycles, with a preference for taking up a co-reactant and for ordinary by-products.", "net": {"reaction": "Ru(acac)3(g) + BH3(g) → Ru(s) + BH2OC(CH3)(CHC(CH3)(O))(g) + 1/5 CHCCHCO(g) + 2.433 CH3CHCH2(g) + 19/10 CO2(g)", "electronic energy, and free energy at 200, 300 and 400 °C with each gas at 1 bar, in eV": {"rev-vdW-DF2": [-1.13, -4.06, -4.64, -5.21], "r²SCAN+rVV10": [-0.64, -3.56, -4.14, -4.71], "optB88-vdW": [-0.88, -3.81, -4.39, -4.96], "RPBE": [-2.34, -5.26, -5.84, -6.41]}, "agreement": "The functionals agree on the sign at 300 °C, where they differ by up to 1.70 eV, or 36% of its mean size.", "by_other_methods": {"about": "Enthalpy at 298 K, partly from measurement. The gases and the solid's free atoms are in each method, in Gaussians, with rev-vdW-DF2's vibrations. The atoms condense by their elements' measured enthalpies of sublimation (CRC Handbook, 2000), and a compound forms from its elements in rev-vdW-DF2. It has no spin–orbit coupling, whose lowering of a heavy atom would put deposition further downhill. No rate or simulation uses it. Against the tabulated enthalpies of 12 reductions of gaseous halides and oxides by H₂, the mean absolute error was 0.46 eV (20% of the mean size) in ωB97M-V, 0.55 (23%) in ωB97M(2) and 0.35 (15%) in CCSD(T). So ωB97M-V missed our pass mark (0.5 eV and 15%). On the 26 reactions by which the slabs' methods were checked, the mean absolute error was 0.72 eV (21% of the mean size) in ωB97M-V, 0.85 (25%) in ωB97M(2) and 0.32 (9.4%) in CCSD(T). On the 3 that burn ligands, the mean absolute error was 1.68 eV (2.7% of the mean size) in ωB97M-V, 1.68 (2.7%) in ωB97M(2) and 0.32 (2.1%) in CCSD(T) (on the 1 that gave a value). No scored case had Rh or Ir.", "enthalpy_at_25_°C_eV": {"ωB97M-V": -1.67, "ωB97M(2)": -1.37}}}, "doses": [{"dose": "Ru(acac)3", "sum": "Ru(acac)3(g) + 55/4 C2* + B* → Ru(s) + BH2OC(CH3)(CHC(CH3)(O))(g) + 1/5 CHCCHCO(g) + 19/10 CO2(g) + 58/5 CHCC*", "steps": [{"step": "Ru(acac)3(g) → Ru(acac)3*", "rev-vdW-DF2": [-5.55, 0.0, 3.6, 3.6, 3.5], "r²SCAN+rVV10": [-6.45, 0.0, 3.6, 3.6, 3.5], "optB88-vdW": [-5.32, 0.0, 3.6, 3.6, 3.5], "RPBE": [-0.76, 0.0, 1.8, 0.2, -0.9]}, {"step": "Ru(acac)3* → Ru(acac)2* + acac*", "rev-vdW-DF2": [-0.85, 0.5, 7.7, 8.7, 9.4], "r²SCAN+rVV10": [-0.81, 0.67, 5.9, 7.3, 8.2], "optB88-vdW": [-0.61, 0.43, 8.5, 9.3, 9.9], "RPBE": [-0.41, 0.28, 10.1, 10.7, 11.1], "bonds_at_the_saddle": "Ru–O 2.78 Å", "log10_prefactor": 13.1}, {"step": "Ru(acac)2* → Ru(CH3C(O)CHC(CH2)O)(acac)* + H*", "rev-vdW-DF2": [-0.72, 0.08, 12.0, 12.0, 12.0], "r²SCAN+rVV10": [-0.94, 0.0, 13.0, 13.1, 13.1], "optB88-vdW": [-0.67, 0.16, 11.2, 11.3, 11.4], "RPBE": [-0.39, 0.41, 8.5, 9.1, 9.5], "bonds_at_the_saddle": "C–H 1.41 Å", "log10_prefactor": 12.7}, {"step": "Ru(CH3C(O)CHC(CH2)O)(acac)* → Ru(acac)* + CH3C(O)CHC(CH2)O*", "rev-vdW-DF2": [-0.5, 1.49, 0.1, 2.8, 4.7], "r²SCAN+rVV10": [-0.37, 1.6, -1.1, 1.8, 3.8], "optB88-vdW": [-0.53, 1.46, 0.3, 3.0, 4.9], "RPBE": [-0.89, 1.07, 4.5, 6.4, 7.8], "bonds_at_the_saddle": "Ru–O 2.93 Å", "log10_prefactor": 15.8}, {"step": "Ru(acac)* → Ru(CH3C(O)CHC(CH2)O)* + H*", "rev-vdW-DF2": [-0.56, 0.2, 11.9, 12.1, 12.2], "r²SCAN+rVV10": [-0.67, 0.14, 12.6, 12.7, 12.7], "optB88-vdW": [-0.4, 0.34, 10.5, 10.9, 11.2], "RPBE": [-0.41, 0.31, 10.8, 11.1, 11.4], "bonds_at_the_saddle": "C–H 1.49 Å", "log10_prefactor": 13.9}, {"step": "Ru(CH3C(O)CHC(CH2)O)* → Ru* + CH3C(O)CHC(CH2)O*", "rev-vdW-DF2": [-0.29, 0.74, 5.7, 7.0, 7.9], "r²SCAN+rVV10": [-0.27, 0.74, 5.7, 7.0, 7.9], "optB88-vdW": [-0.32, 0.74, 5.8, 7.1, 8.0], "RPBE": [-0.18, 0.8, 5.1, 6.5, 7.5], "bonds_at_the_saddle": "Ru–O 2.81 Å", "log10_prefactor": 13.5}, {"step": "CH3C(O)CHC(CH2)O* → CH2C(O)CHC(CH2)O* + H*", "times": "2", "rev-vdW-DF2": [-0.51, 0.26, 11.1, 11.4, 11.6], "r²SCAN+rVV10": [-0.65, 0.2, 11.8, 12.0, 12.1], "optB88-vdW": [-0.42, 0.36, 10.1, 10.6, 10.9], "RPBE": [-0.29, 0.44, 9.2, 9.8, 10.3], "bonds_at_the_saddle": "C–H 1.43 Å", "log10_prefactor": 13.7}, {"step": "CH2C(O)CHC(CH2)O* → CH2C(O)CHC(CH)O* + H*", "times": "2", "rev-vdW-DF2": [0.13, 0.85, 5.8, 7.1, 8.1], "r²SCAN+rVV10": [0.07, 0.87, 5.7, 7.0, 8.0], "optB88-vdW": [0.28, 0.98, 4.5, 6.0, 7.1], "RPBE": [0.34, 1.03, 3.9, 5.5, 6.7], "bonds_at_the_saddle": "C–H 1.60 Å", "log10_prefactor": 14.6}, {"step": "CH2C(O)CHC(CH)O* → CH2C(O)CHC(C)O* + H*", "times": "2", "rev-vdW-DF2": [-0.41, 0.46, 9.4, 10.2, 10.7], "r²SCAN+rVV10": [-0.53, 0.46, 9.4, 10.1, 10.6], "optB88-vdW": [-0.31, 0.49, 9.1, 9.9, 10.4], "RPBE": [-0.37, 0.21, 12.1, 12.3, 12.5], "bonds_at_the_saddle": "C–H 1.53 Å", "log10_prefactor": 14.2}, {"step": "CH2C(O)CHC(C)O* → CH2C(CH)O* + CCO*", "times": "1/10", "rev-vdW-DF2": [0.07, 1.1, 3.1, 5.1, 6.5], "r²SCAN+rVV10": [0.18, 1.29, 1.1, 3.4, 5.1], "optB88-vdW": [-0.02, 1.06, 3.5, 5.4, 6.8], "RPBE": [-0.39, 0.83, 6.0, 7.5, 8.6], "bonds_at_the_saddle": "C–C 2.11 Å", "log10_prefactor": 14.8}, {"step": "CH2C(O)CHC(C)O* → CH2C(O)CHCC* + O*", "times": "19/10", "rev-vdW-DF2": [-0.74, 0.97, 3.7, 5.5, 6.7], "r²SCAN+rVV10": [-0.77, 1.1, 2.4, 4.4, 5.8], "optB88-vdW": [-0.76, 0.93, 4.1, 5.8, 7.0], "RPBE": [-0.86, 1.0, 3.4, 5.2, 6.5], "bonds_at_the_saddle": "C–O 2.01 Å", "log10_prefactor": 14.0}, {"step": "CH2C(O)CHCC* → CCCHCO* + CH2*", "times": "19/10", "rev-vdW-DF2": [0.11, 0.98, 3.8, 5.5, 6.7], "r²SCAN+rVV10": [0.08, 1.06, 3.0, 4.8, 6.1], "optB88-vdW": [0.2, 1.07, 2.9, 4.7, 6.0], "RPBE": [0.09, 1.04, 3.2, 4.9, 6.2], "bonds_at_the_saddle": "C–C 2.00 Å", "log10_prefactor": 14.1}, {"step": "CH2C(CH)O* → CH2C(C)O* + H*", "times": "1/10", "rev-vdW-DF2": [-0.49, 0.4, 10.2, 10.8, 11.2], "r²SCAN+rVV10": [-0.64, 0.34, 10.8, 11.3, 11.6], "optB88-vdW": [-0.34, 0.51, 9.0, 9.8, 10.3], "RPBE": [-0.38, 0.38, 10.4, 11.0, 11.4], "bonds_at_the_saddle": "C–H 1.48 Å", "log10_prefactor": 14.3}, {"step": "CH2C(C)O* → CCO* + CH2*", "times": "1/10", "rev-vdW-DF2": [-0.26, 0.67, 7.8, 9.0, 9.8], "r²SCAN+rVV10": [-0.2, 0.8, 6.5, 7.8, 8.8], "optB88-vdW": [-0.26, 0.69, 7.6, 8.8, 9.6], "RPBE": [-0.56, 0.44, 10.3, 11.0, 11.5], "bonds_at_the_saddle": "C–C 1.96 Å", "log10_prefactor": 14.9}, {"step": "CCCHCO* → CHCC* + CO*", "times": "17/10", "rev-vdW-DF2": [-0.77, 0.53, 8.4, 9.4, 10.1], "r²SCAN+rVV10": [-0.79, 0.61, 7.6, 8.7, 9.5], "optB88-vdW": [-0.7, 0.54, 8.4, 9.4, 10.0], "RPBE": [-0.86, 0.27, 11.2, 11.7, 12.0], "bonds_at_the_saddle": "C–C 1.58 Å", "log10_prefactor": 14.1}, {"step": "CCO* → CO* + C*", "times": "1/5", "rev-vdW-DF2": [-0.98, 0.49, 8.1, 8.9, 9.5], "r²SCAN+rVV10": [-1.14, 0.44, 8.6, 9.3, 9.8], "optB88-vdW": [-0.84, 0.61, 6.8, 7.8, 8.6], "RPBE": [-0.78, 0.59, 7.0, 8.0, 8.7], "bonds_at_the_saddle": "C–C 1.67 Å", "log10_prefactor": 13.2}, {"step": "C2* → 2 C*", "times": "77/20", "rev-vdW-DF2": [-1.58, 0.57, 7.1, 8.2, 8.9], "r²SCAN+rVV10": [-1.73, 0.56, 7.3, 8.3, 9.0], "optB88-vdW": [-1.46, 0.65, 6.3, 7.5, 8.3], "RPBE": [-1.48, 0.63, 6.5, 7.7, 8.5], "bonds_at_the_saddle": "C–C 1.90 Å", "log10_prefactor": 13.2}, {"step": "CO* + O* → CO2*", "times": "19/10", "rev-vdW-DF2": [1.28, 1.52, -3.3, -0.5, 1.5], "r²SCAN+rVV10": [1.24, 1.58, -4.0, -1.0, 1.0], "optB88-vdW": [1.27, 1.46, -2.7, 0.1, 2.0], "RPBE": [1.4, 1.51, -3.2, -0.4, 1.6], "bonds_at_the_saddle": "C–O 1.68 Å", "log10_prefactor": 12.9}, {"step": "CO2* → CO2(g)", "times": "19/10", "rev-vdW-DF2": [0.86, 0.86, 7.4, 9.0, 10.1], "r²SCAN+rVV10": [1.14, 1.14, 4.4, 6.5, 8.0], "optB88-vdW": [0.79, 0.79, 8.1, 9.6, 10.6], "RPBE": [-0.15, 0.0, 13.0, 13.1, 13.1], "log10_prefactor": 16.5}, {"step": "CH2* → CH* + H*", "times": "2", "rev-vdW-DF2": [-0.92, 0.11, 12.5, 12.6, 12.7], "r²SCAN+rVV10": [-1.02, 0.1, 12.6, 12.7, 12.8], "optB88-vdW": [-0.86, 0.16, 12.0, 12.2, 12.3], "RPBE": [-0.84, 0.17, 11.9, 12.1, 12.2], "bonds_at_the_saddle": "C–H 1.45 Å", "log10_prefactor": 13.6}, {"step": "CH* → C* + H*", "times": "2", "rev-vdW-DF2": [-0.12, 0.9, 5.1, 6.6, 7.6], "r²SCAN+rVV10": [-0.23, 0.88, 5.3, 6.8, 7.8], "optB88-vdW": [-0.03, 1.01, 4.0, 5.7, 6.8], "RPBE": [-0.03, 0.97, 4.4, 6.0, 7.1], "bonds_at_the_saddle": "C–H 1.47 Å", "log10_prefactor": 14.5}, {"step": "CCCHCO* + H* → CHCCHCO*", "times": "1/5", "rev-vdW-DF2": [-0.17, 0.79, 4.6, 6.1, 7.2], "r²SCAN+rVV10": [-0.13, 0.89, 3.7, 5.3, 6.5], "optB88-vdW": [-0.22, 0.77, 4.9, 6.4, 7.4], "RPBE": [-0.13, 0.79, 4.6, 6.1, 7.2], "bonds_at_the_saddle": "C–H 1.65 Å", "log10_prefactor": 13.1}, {"step": "CHCCHCO* → CHCCHCO(g)", "times": "1/5", "rev-vdW-DF2": [5.24, 5.24, -35.1, -25.4, -18.7], "r²SCAN+rVV10": [5.79, 5.79, -41.0, -30.3, -22.8], "optB88-vdW": [4.97, 4.97, -32.2, -23.1, -16.7], "RPBE": [3.59, 3.59, -17.5, -10.9, -6.3], "log10_prefactor": 20.6}, {"step": "C2* + H* → CHC*", "times": "99/10", "rev-vdW-DF2": [-0.4, 1.03, 2.8, 4.6, 6.0], "r²SCAN+rVV10": [-0.31, 1.13, 1.7, 3.8, 5.3], "optB88-vdW": [-0.47, 1.04, 2.6, 4.5, 5.9], "RPBE": [-0.49, 1.01, 3.0, 4.9, 6.2], "bonds_at_the_saddle": "C–H 1.46 Å", "log10_prefactor": 13.7}, {"step": "CHC* + C* → CHCC*", "times": "99/10", "rev-vdW-DF2": [0.85, 1.76, -5.8, -2.5, -0.2], "r²SCAN+rVV10": [0.99, 1.86, -6.8, -3.3, -0.9], "optB88-vdW": [0.73, 1.76, -5.8, -2.5, -0.2], "RPBE": [0.79, 1.75, -5.6, -2.3, -0.1], "bonds_at_the_saddle": "C–C 1.82 Å", "log10_prefactor": 13.0}, {"step": "B* + H* → BH*", "rev-vdW-DF2": [0.46, 0.55, 7.5, 8.5, 9.2], "r²SCAN+rVV10": [0.6, 0.6, 6.7, 8.0, 8.8], "optB88-vdW": [0.36, 0.55, 7.4, 8.4, 9.2], "RPBE": [0.37, 0.55, 7.5, 8.5, 9.2], "bonds_at_the_saddle": "B–H 1.70 Å", "log10_prefactor": 13.3}, {"step": "BH* + H* → BH2*", "rev-vdW-DF2": [0.4, 0.47, 8.0, 8.9, 9.5], "r²SCAN+rVV10": [0.45, 0.53, 7.4, 8.4, 9.1], "optB88-vdW": [0.41, 0.47, 8.1, 9.0, 9.6], "RPBE": [0.42, 0.46, 8.1, 9.0, 9.6], "bonds_at_the_saddle": "B–H 1.75 Å", "log10_prefactor": 13.0}, {"step": "acac* + BH2* → BH2OC(CH3)(CHC(CH3)(O))*", "rev-vdW-DF2": [0.39, 1.17, -0.1, 2.3, 3.9], "r²SCAN+rVV10": [0.53, 1.32, -1.6, 1.0, 2.8], "optB88-vdW": [0.2, 1.01, 1.6, 3.7, 5.1], "RPBE": [0.24, 1.15, 0.2, 2.5, 4.1], "bonds_at_the_saddle": "B–O 2.18 Å", "log10_prefactor": 12.6}, {"step": "BH2OC(CH3)(CHC(CH3)(O))* → BH2OC(CH3)(CHC(CH3)(O))(g)", "rev-vdW-DF2": [2.92, 2.92, -13.1, -7.5, -3.6], "r²SCAN+rVV10": [3.45, 3.45, -18.7, -12.2, -7.6], "optB88-vdW": [2.75, 2.75, -11.3, -6.0, -2.4], "RPBE": [0.85, 0.85, 8.9, 10.7, 11.9], "log10_prefactor": 18.1}, {"step": "Ru* → Ru(s)", "reaction_energy_eV": {"rev-vdW-DF2": -0.82, "r²SCAN+rVV10": -0.86, "optB88-vdW": -0.75, "RPBE": -0.7}}]}, {"dose": "B2H6", "sum": "58/5 CHCC* + BH3(g) → 2.433 CH3CHCH2(g) + 55/4 C2* + B*", "steps": [{"step": "CHCC* → CHC* + C*", "times": "55/6", "rev-vdW-DF2": [-0.85, 0.91, 3.7, 5.3, 6.5], "r²SCAN+rVV10": [-0.99, 0.87, 4.2, 5.7, 6.8], "optB88-vdW": [-0.73, 1.04, 2.4, 4.3, 5.6], "RPBE": [-0.79, 0.96, 3.2, 4.9, 6.1], "bonds_at_the_saddle": "C–C 1.82 Å", "log10_prefactor": 13.4}, {"step": "BH3(g) → BH3*", "rev-vdW-DF2": [-3.01, 0.0, 0.8, 2.4, 3.6], "r²SCAN+rVV10": [-3.31, 0.0, 0.1, 1.9, 3.2], "optB88-vdW": [-2.79, 0.0, 1.4, 2.9, 4.0], "RPBE": [-2.42, 0.0, 1.3, 2.9, 4.0]}, {"step": "CHC* → C2* + H*", "times": "55/6", "rev-vdW-DF2": [0.4, 1.44, -0.4, 2.0, 3.7], "r²SCAN+rVV10": [0.31, 1.44, -0.4, 2.0, 3.7], "optB88-vdW": [0.47, 1.51, -1.2, 1.3, 3.1], "RPBE": [0.49, 1.49, -1.0, 1.5, 3.3], "bonds_at_the_saddle": "C–H 1.46 Å", "log10_prefactor": 14.6}, {"step": "BH3* → BH2* + H*", "rev-vdW-DF2": [-0.38, 0.16, 12.8, 12.9, 13.1], "r²SCAN+rVV10": [-0.48, 0.12, 13.0, 13.1, 13.1], "optB88-vdW": [-0.26, 0.24, 11.9, 12.2, 12.5], "RPBE": [-0.3, 0.21, 12.2, 12.5, 12.7], "bonds_at_the_saddle": "B–H 1.65 Å", "log10_prefactor": 14.3}, {"step": "BH2* → BH* + H*", "rev-vdW-DF2": [-0.4, 0.07, 12.3, 12.5, 12.6], "r²SCAN+rVV10": [-0.45, 0.08, 12.2, 12.4, 12.5], "optB88-vdW": [-0.41, 0.05, 12.5, 12.6, 12.7], "RPBE": [-0.42, 0.04, 12.7, 12.8, 12.8], "bonds_at_the_saddle": "B–H 1.75 Å", "log10_prefactor": 13.1}, {"step": "BH* → B* + H*", "rev-vdW-DF2": [-0.46, 0.09, 12.3, 12.3, 12.4], "r²SCAN+rVV10": [-0.6, 0.0, 13.0, 13.1, 13.1], "optB88-vdW": [-0.36, 0.19, 11.2, 11.4, 11.6], "RPBE": [-0.37, 0.18, 11.4, 11.6, 11.8], "bonds_at_the_saddle": "B–H 1.70 Å", "log10_prefactor": 13.2}, {"step": "CHCC* + H* → CH2CC*", "times": "2.433", "rev-vdW-DF2": [0.24, 0.72, 5.2, 6.6, 7.5], "r²SCAN+rVV10": [0.31, 0.79, 4.4, 6.0, 7.0], "optB88-vdW": [0.12, 0.72, 5.3, 6.6, 7.6], "RPBE": [0.1, 0.71, 5.3, 6.7, 7.7], "bonds_at_the_saddle": "C–H 1.56 Å", "log10_prefactor": 12.9}, {"step": "CH2CC* + H* → CH3CC*", "times": "2.433", "rev-vdW-DF2": [0.06, 0.73, 5.4, 6.8, 7.8], "r²SCAN+rVV10": [0.19, 0.81, 4.6, 6.1, 7.2], "optB88-vdW": [-0.02, 0.74, 5.4, 6.8, 7.8], "RPBE": [-0.18, 0.68, 6.0, 7.3, 8.2], "bonds_at_the_saddle": "C–H 1.55 Å", "log10_prefactor": 13.3}, {"step": "CH3CC* + H* → CH3CCH*", "times": "2.433", "rev-vdW-DF2": [0.39, 0.85, 4.1, 5.7, 6.8], "r²SCAN+rVV10": [0.44, 0.92, 3.3, 5.1, 6.3], "optB88-vdW": [0.33, 0.83, 4.2, 5.8, 6.9], "RPBE": [0.37, 0.85, 4.1, 5.7, 6.8], "bonds_at_the_saddle": "C–H 1.48 Å", "log10_prefactor": 13.1}, {"step": "CH3CCH* + H* → CH3CHCH*", "times": "2.433", "rev-vdW-DF2": [0.66, 0.85, 4.0, 5.6, 6.7], "r²SCAN+rVV10": [0.76, 0.94, 3.0, 4.8, 6.0], "optB88-vdW": [0.58, 0.81, 4.4, 5.9, 7.0], "RPBE": [0.5, 0.82, 4.3, 5.8, 6.9], "bonds_at_the_saddle": "C–H 1.44 Å", "log10_prefactor": 13.1}, {"step": "CH3CHCH* + H* → CH3CHCH2*", "times": "2.433", "rev-vdW-DF2": [0.36, 0.68, 5.7, 6.9, 7.8], "r²SCAN+rVV10": [0.41, 0.74, 5.0, 6.4, 7.3], "optB88-vdW": [0.29, 0.68, 5.7, 7.0, 7.8], "RPBE": [0.38, 0.75, 4.9, 6.3, 7.3], "bonds_at_the_saddle": "C–H 1.53 Å", "log10_prefactor": 12.9}, {"step": "CH3CHCH2* → CH3CHCH2(g)", "times": "2.433", "rev-vdW-DF2": [1.63, 1.63, 0.1, 3.1, 5.2], "r²SCAN+rVV10": [1.91, 1.91, -2.9, 0.7, 3.1], "optB88-vdW": [1.52, 1.52, 1.3, 4.1, 6.1], "RPBE": [0.57, 0.57, 11.4, 12.5, 13.1], "log10_prefactor": 17.5}, {"step": "2 C* → C2*", "times": "55/12", "rev-vdW-DF2": [1.58, 2.15, -9.7, -5.7, -2.9], "r²SCAN+rVV10": [1.73, 2.28, -11.1, -6.9, -3.9], "optB88-vdW": [1.46, 2.12, -9.3, -5.4, -2.7], "RPBE": [1.48, 2.11, -9.3, -5.4, -2.6], "bonds_at_the_saddle": "C–C 1.90 Å", "log10_prefactor": 13.2}]}]}, "competing_reactions": {"fastest_steps_of_each_reactant_and_ligand": {"Ru(acac)3*": [{"step": "Ru(acac)3* → Ru(CH3C(O)CHC(CH2)O)(acac)2* + H*", "rev-vdW-DF2": [-0.68, 0.08, 12.5, 12.6, 12.6], "r²SCAN+rVV10": [-0.75, 0.09, 12.4, 12.5, 12.5], "optB88-vdW": [-0.67, 0.11, 12.2, 12.3, 12.4], "RPBE": [-0.65, 0.13, 12.0, 12.1, 12.2], "bonds_at_the_saddle": "C–H 1.44 Å", "log10_prefactor": 13.3}, {"step": "Ru(acac)3* → Ru(acac)2* + acac*", "values": "as above"}, {"step": "Ru(acac)3* + H* → Ru(acac)2* + Hacac*", "note": "Its top is the highest of several saddles.", "rev-vdW-DF2": [0.02, 1.47, -2.8, 0.0, 2.0], "r²SCAN+rVV10": [0.21, 1.73, -5.6, -2.3, 0.0], "optB88-vdW": [0.17, 1.42, -2.3, 0.4, 2.4], "RPBE": [0.31, 1.39, -2.0, 0.6, 2.5], "bonds_at_the_saddle": "Ru–O 2.03 Å, O–H 1.39 Å", "log10_prefactor": 12.9}, {"step": "Ru(acac)3* → Ru(acac)3(g)", "rev-vdW-DF2": [5.55, 5.55, -36.2, -25.6, -18.3], "r²SCAN+rVV10": [6.45, 6.45, -45.9, -33.6, -25.0], "optB88-vdW": [5.32, 5.32, -33.7, -23.6, -16.5], "RPBE": [0.76, 0.76, 13.0, 13.1, 13.1], "log10_prefactor": 23.1}], "BH3*": [{"step": "BH3* → BH2* + H*", "values": "as above"}, {"step": "BH3* → BH3(g)", "rev-vdW-DF2": [3.01, 3.01, -15.3, -9.7, -5.8], "r²SCAN+rVV10": [3.31, 3.31, -18.4, -12.3, -8.0], "optB88-vdW": [2.79, 2.79, -12.9, -7.8, -4.1], "RPBE": [2.42, 2.42, -9.0, -4.5, -1.4], "log10_prefactor": 16.8}], "acac*": [{"step": "acac* → CH3C(O)CHC(CH2)O* + H*", "rev-vdW-DF2": [-0.56, 0.14, 12.3, 12.4, 12.5], "r²SCAN+rVV10": [-0.64, 0.14, 12.3, 12.4, 12.5], "optB88-vdW": [-0.55, 0.17, 11.9, 12.1, 12.3], "RPBE": [-0.52, 0.17, 12.0, 12.2, 12.3], "bonds_at_the_saddle": "C–H 1.50 Å", "log10_prefactor": 13.7}]}, "the_precursor_alone": {"about": "One dose and purge of the precursor on the clean face at 400 °C, in rev-vdW-DF2's simulation.", "gases_given_off_less_taken_up_per_nm2": {"H2(g)": 14, "CO(g)": 9.1, "Ru(acac)3(g)": -1.5, "CO2(g)": 0.1}, "left_on_each_nm2": {"CHCC*": 4.1, "C*": 0.94, "C2*": 0.34}, "one_of_its_routes": "Ru(acac)3(g) → Ru(s) + 3 CHCC* + 6 CO(g) + 9 H2(g)", "steps": [{"step": "Ru(acac)3(g) → Ru(acac)3*", "values": "as above"}, {"step": "Ru(acac)3* → Ru(CH3C(O)CHC(CH2)O)(acac)2* + H*", "values": "as above"}, {"step": "Ru(CH3C(O)CHC(CH2)O)(acac)2* → Ru(acac)2* + CH3C(O)CHC(CH2)O*", "rev-vdW-DF2": [-0.72, 1.1, 2.3, 4.3, 5.7], "r²SCAN+rVV10": [-0.7, 1.15, 1.7, 3.9, 5.4], "optB88-vdW": [-0.5, 1.1, 2.3, 4.3, 5.7], "RPBE": [-0.28, 0.94, 4.0, 5.7, 7.0], "bonds_at_the_saddle": "Ru–O 2.45 Å", "log10_prefactor": 14.0}, {"step": "Ru(acac)2* → Ru(CH3C(O)CHC(CH2)O)(acac)* + H*", "values": "as above"}, {"step": "Ru(CH3C(O)CHC(CH2)O)(acac)* → Ru(acac)* + CH3C(O)CHC(CH2)O*", "values": "as above"}, {"step": "Ru(acac)* → Ru(CH3C(O)CHC(CH2)O)* + H*", "values": "as above"}, {"step": "Ru(CH3C(O)CHC(CH2)O)* → Ru* + CH3C(O)CHC(CH2)O*", "values": "as above"}, {"step": "CH3C(O)CHC(CH2)O* → CH2C(O)CHC(CH2)O* + H*", "times": "3", "values": "as above"}, {"step": "CH2C(O)CHC(CH2)O* → CH2C(O)CHC(CH)O* + H*", "times": "3", "values": "as above"}, {"step": "CH2C(O)CHC(CH)O* → CH2C(O)CHC(C)O* + H*", "times": "3", "values": "as above"}, {"step": "CH2C(O)CHC(C)O* → CH2C(CH)O* + CCO*", "times": "3", "values": "as above"}, {"step": "CH2C(CH)O* → CH2C(C)O* + H*", "times": "3", "values": "as above"}, {"step": "CH2C(C)O* → CCO* + CH2*", "times": "3", "values": "as above"}, {"step": "CCO* → CO* + C*", "times": "6", "values": "as above"}, {"step": "CO* → CO(g)", "times": "6", "rev-vdW-DF2": [2.19, 2.19, -6.9, -2.9, -0.2], "r²SCAN+rVV10": [2.37, 2.37, -8.8, -4.5, -1.5], "optB88-vdW": [2.07, 2.07, -5.6, -1.8, 0.7], "RPBE": [1.63, 1.63, -0.9, 2.0, 4.0], "log10_prefactor": 16.3}, {"step": "CH2* → CH* + H*", "times": "3", "values": "as above"}, {"step": "CH* + C* → CHC*", "times": "3", "rev-vdW-DF2": [1.05, 1.58, -3.8, -0.8, 1.3], "r²SCAN+rVV10": [1.2, 1.72, -5.2, -2.0, 0.2], "optB88-vdW": [0.97, 1.55, -3.5, -0.6, 1.4], "RPBE": [0.96, 1.52, -3.1, -0.3, 1.7], "bonds_at_the_saddle": "C–C 1.92 Å", "log10_prefactor": 13.1}, {"step": "CHC* + C* → CHCC*", "times": "3", "values": "as above"}, {"step": "2 H* → H2*, with no saddle by assumption", "times": "9", "note": "Many starts of H2* fell apart as they relaxed on the learned potential PET-MAD, so the simulation lets it split and rejoin with no saddle, beside any path that has one. DFT didn't test that.", "reaction_energy_eV": {"rev-vdW-DF2": 0.81, "r²SCAN+rVV10": 0.92, "optB88-vdW": 0.74, "RPBE": 0.74}}, {"step": "H2* → H2(g)", "times": "9", "rev-vdW-DF2": [0.53, 0.53, 9.0, 9.9, 10.5], "r²SCAN+rVV10": [0.68, 0.68, 7.4, 8.6, 9.4], "optB88-vdW": [0.47, 0.47, 9.6, 10.4, 10.9], "RPBE": [0.32, 0.32, 11.3, 11.8, 12.1], "log10_prefactor": 14.6}, {"step": "Ru* → Ru(s)", "values": "as above"}]}, "by_thermodynamics": {"about": "Each reactant's most favourable overall reaction by itself or with the film, whatever its rate, among the calculated solids and this network's gases, by rev-vdW-DF2's free energy at 300 °C.", "Ru(acac)3": {"reaction": "Ru(acac)3(g) → Ru(s) + 27/4 C(s) + 3 CO2(g) + 21/4 CH4(g)", "electronic energy, and free energy at 200, 300 and 400 °C with each gas at 1 bar, in eV": {"rev-vdW-DF2": [-4.47, -9.47, -10.4, -11.32], "r²SCAN+rVV10": [-4.12, -9.11, -10.05, -10.97], "optB88-vdW": [-4.3, -9.3, -10.24, -11.15], "RPBE": [-5.27, -10.27, -11.2, -12.12]}, "agreement": "The functionals agree on the sign at 300 °C, where they differ by up to 1.15 eV, or 11% of its mean size."}, "B2H6": {"reaction": "2 Ru(s) + B2H6(g) → 2 RuB(s) + 3 H2(g)", "electronic energy, and free energy at 200, 300 and 400 °C with each gas at 1 bar, in eV": {"rev-vdW-DF2": [-1.41, -2.73, -2.93, -3.14], "r²SCAN+rVV10": [-1.36, -2.68, -2.88, -3.09], "optB88-vdW": [-1.14, -2.46, -2.66, -2.87], "RPBE": [-1.03, -2.35, -2.55, -2.76]}, "agreement": "The functionals agree on the sign at 300 °C, where they differ by up to 0.38 eV, or 14% of its mean size."}}, "decomposition_in_the_gas": {"method": "Single points in Gaussian bases in our DFT code, on PBE0-D3(BJ) structures, for the single steps that a search with the learned potential OrbMol-v2 found likeliest. Saddles have transition-state theory's rates, and bonds that break without one a ceiling, from rejoining at every collision. The rates are for 10 Pa of the vapour in 100 Pa of N2, and are forward ones alone, so less is lost where the products rejoin. Surfaces, chains and routes of several steps aren't counted, and can be far faster. Against 5 measured rates of silanes' and aluminium alkyls' eliminations at high pressure, the rates were off by a mean factor of 18.1 in ωB97M-V, 19.8 in PBE0-D3(BJ) and 86.0 in r²SCAN-D4. As free-energy barriers, in ωB97M-V, 8 differences between them of over 0.2 eV (0.68 on average) were 29% off, and 100% had the right sign. So ωB97M-V missed our pass mark (tenfold, with differences under 50% off and 85% right in sign). No transition metal's rate was checked, nor the slowing at low pressure. These rates aren't in the simulation.", "Ru(acac)3": {"fastest_at_400_°C": "Ru(acac)3 → Ru(CH3C(O)CHCO)(acac)2 + CH3", "log10 of a ceiling on the calculated channels' forward rate per second at 200, 300 and 400 °C": {"ωB97M-V": [-11.2, -6.0, -2.2], "PBE0-D3(BJ)": [-10.8, -5.5, -1.7], "r²SCAN-D4": [-7.6, -3.1, 0.1], "ωB97M(2)": [-9.3, -4.5, -1.1]}}, "B2H6": {"fastest_at_400_°C": "BH3 → BH + H2", "doubts": ["These are the rates of the route through single BH3 alone, and neither the vapour's rate nor a ceiling on it: at 300 °C it's mostly oligomers, which may decompose far faster by themselves.", "The splitting of B2H6 isn't counted as decomposition. In ωB97M-V, under 0.1% of the formula units in 10 Pa are single BH3 at 100 °C, and 12.3% at 400 °C. The total lacks their reactions with each other, and the oligomers' own channels."], "log10 of the calculated channels' forward rate per second at 200, 300 and 400 °C": {"ωB97M-V": [-31.9, -23.5, -17.6], "PBE0-D3(BJ)": [-34.6, -25.7, -19.4], "r²SCAN-D4": [-33.9, -25.1, -19.0], "ωB97M(2)": [-32.9, -24.3, -18.2], "CCSD(T)": [-30.6, -22.4, -16.6]}}}}, "simulated_growth": {"about": "Simulated every 25 °C. Growth is the metal's atoms a nm² in the last cycle, and counts from 0.15. It's unlimited, as in chemical vapour deposition, if it's over 30 or if a dose of the precursor by itself still deposits over a quarter as much after 200 to 1,900 s of it, on the shared steps, which lack any traps or routes that this cycle's add. That deposit may then still be changing, by tenfold or more. What one reactant deposits otherwise is named at about that share, and etching is a net loss of the metal. Such rates assume an endless supply of gas. Self-limited growth needn't be saturated, since the cycle may clear the residues that stop a reactant by itself. A window is where growth is self-limited, the metal's share of the deposit is within 9 at.% of the film's, the precursor doesn't go on depositing with its residues, and no foreign solid is named. One is named only if it's favoured at the end of every dose (in unlimited growth, of the precursor's), among the elements and the incomplete set of compounds, nearly all binary, that were calculated. The face also has to hold over one atom a nm² of each of its foreign elements, even if only in whole ligands, so a solid may be favoured within a window too. Of several, the one that gains most for each of its atoms is named, though another may be more stable. All four functionals put every checked deposition from a halide, a carbonyl or RuO4 too far uphill, by about half of its enthalpy's mean size, so a lack of growth, or etching, may be false even where they agree.", "doubt": "As the precursor lands, a ligand already lets go of much of its hold on the metal, so its binding includes that, and its first barriers aren't those of the whole molecule. Whether a search finds such a form is partly chance, and can make similar precursors' binding differ by over 2 eV. The precursor's carbon has no sink in the model's main runs, so any that stays shuts the face, and limits the growth by assumption. A lack of deposition by the precursor alone, or a window's upper end, is therefore no sign that it's stable. In the other limit, if its carbon can also become graphite with no barrier, which may be too easy, the precursor alone first goes on depositing at 175 °C in rev-vdW-DF2. Only bare C atoms and chains become graphite, so any other fragments can jam the face, and delay that by over 100 K.", "rev-vdW-DF2": {"outcomes": {"50 to 75 °C": "no growth of Ru, with solid B2O3 favoured", "100 to 175 °C": "no growth of Ru, with solid B6O favoured", "200 to 650 °C": "no growth of Ru, with solid B favoured"}, "°C": [100, 150, 200, 250, 300, 350, 400], "Ru in a cycle": [0, 0, 0, 0, 0, 0, 0], "Ru from the precursor alone, with no sink for its carbon": [0, 0.0075, 0.0053, 0, 0, 0, 0], "Ru from the precursor alone, if its residues can form solids, and its carbon graphite, with no barrier": [0, 0.069, 2.0, 38, 460, 3300, 20000], "C left in broken ligands by its first dose": [8.0, 9.6, 17, 16, 15, 15, 14], "at_400_°C_where_the_cycles_give_no_growth": {"left_on_each_nm2": {"B*": 25, "CHCC*": 3.6, "C2*": 1.2, "C*": 0.96}, "most_limiting_step": "The face is still slowly filling with C, of which the doses remove less than they bring."}}, "r²SCAN+rVV10": {"outcomes": {"50 to 100 °C": "no growth of Ru, with solid B2O3 favoured", "125 to 200 °C": "no growth of Ru, with solid B6O favoured", "225 to 650 °C": "no growth of Ru, with solid B favoured"}, "°C": [100, 150, 200, 250, 300, 350, 400], "Ru in a cycle": [0, 0, 0, 0, 0, 0, 0], "Ru from the precursor alone, with no sink for its carbon": [0, 0, 0, 0, 0, 0, 0], "Ru from the precursor alone, if its residues can form solids, and its carbon graphite, with no barrier": [0, 0.0056, 0.33, 5.3, 81, 720, 4800], "C left in broken ligands by its first dose": [6.1, 9.1, 11, 17, 14, 16, 15], "at_400_°C_where_the_cycles_give_no_growth": {"left_on_each_nm2": {"B*": 25, "CHCC*": 4.3, "C2*": 0.82, "C*": 0.45}, "most_limiting_step": "The face is still slowly filling with C, of which the doses remove less than they bring."}}, "optB88-vdW": {"outcomes": {"50 °C": "no growth of Ru, with solid B2O3 favoured", "75 to 175 °C": "no growth of Ru, with solid B6O favoured", "200 to 650 °C": "no growth of Ru, with solid B favoured"}, "°C": [100, 150, 200, 250, 300, 350, 400], "Ru in a cycle": [0, 0, 0, 0, 0, 0, 0], "Ru from the precursor alone, with no sink for its carbon": [0, 0, 0.0063, 0, 0, 0, 0], "Ru from the precursor alone, if its residues can form solids, and its carbon graphite, with no barrier": [0, 0.14, 2.0, 29, 380, 1600, 7700], "C left in broken ligands by its first dose": [8.0, 10, 17, 16, 16, 15, 15], "at_400_°C_where_the_cycles_give_no_growth": {"left_on_each_nm2": {"B*": 25, "CHCC*": 4.2, "C2*": 0.94, "C*": 0.44}, "most_limiting_step": "The face is still slowly filling with C, of which the doses remove less than they bring."}}, "RPBE": {"outcomes": {"50 °C": "no growth of Ru, with solid B2O3 favoured", "75 to 650 °C": "no growth of Ru, with solid B favoured"}, "°C": [100, 150, 200, 250, 300, 350, 400], "Ru in a cycle": [0, 0, 0, 0, 0, 0, 0], "Ru from the precursor alone, with no sink for its carbon": [0, 0, 0, 0, 0, 0, 0], "Ru from the precursor alone, if its residues can form solids, and its carbon graphite, with no barrier": [0, 0, 0, 0, 0, 0, 0], "C left in broken ligands by its first dose": [4.8, 2.5, 1.2, 1.2, 1.2, 1.2, 1.1], "at_400_°C_where_the_cycles_give_no_growth": {"left_on_each_nm2": {"B*": 25, "C*": 1.4}, "most_limiting_step": "The face is still slowly filling with C, of which the doses remove less than they bring."}}, "rev-vdW-DF2, if every adsorbate crowds every other": {"50 to 75 °C": "no growth of Ru, with solid Ru2B3 favoured", "100 °C": "no growth of Ru, with solid B2O3 favoured", "125 to 200 °C": "no growth of Ru, with solid C favoured", "225 to 275 °C": "no growth of Ru, with solid Ru2B3 favoured", "300 to 525 °C": "no growth of Ru, with solid RuB2 favoured", "550 to 650 °C": "no growth of Ru, with solid B favoured"}}, "one_simulated_cycle": {"about": "Cycle 100 of rev-vdW-DF2's simulation at 400 °C, on each nm². Only the largest amounts are given.", "doses": [{"dose": "Ru(acac)3", "gases_given_off_less_taken_up": {}, "left_after_its_purge": {"B*": 25, "CHCC*": 3.6, "C2*": 1.2, "C*": 0.96}}, {"dose": "B2H6", "gases_given_off_less_taken_up": {}, "left_after_its_purge": {"B*": 25, "CHCC*": 3.6, "C2*": 1.2, "C*": 0.96}}]}, "simulated_window_up_to_400_°C": {"rev-vdW-DF2": "none", "r²SCAN+rVV10": "none", "optB88-vdW": "none", "RPBE": "none", "agreement": "No functional has one.", "rev-vdW-DF2, if every adsorbate crowds every other": "none"}}